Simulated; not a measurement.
{"formula": "Hf4Cu2AsP", "space_group": "Pm", "property": "orbital make-up of the electronic states", "method": {"name": "r²SCAN, with Löwdin's projections of the states", "program": "our DFT code", "known_error": "In our tests on 61 crystals, our DFT code and VASP agreed within 0.05 eV on a centre and 1 point on a share nine times in ten, but another choice of orbitals often changes a share by 10 to 60% of itself, and typically moves a centre by 0.1 eV, or by 0.3 for an early metal's d and 0.7 for a metal's p."}, "notes": ["Our DFT code projects the states on free atoms' orbitals, made orthogonal by Löwdin's method, and our own script averages over energy, so counts and shares are approximate.", "A shell's centre is the mean energy of the middle 80% of its filled states, over all its element's atoms, and its marks are the means around their 10% and 90% points. Its count includes its share of the bonds, so a formally empty shell has one too.", "Energies are from the Fermi level, and states are counted down to −12 eV, or −17 for Hf 5d, As 4s, As 4p and P 3p. A shell may have gaps between its marks, so its centre is a mean and needn't be a level. Weight in a distant band can pull a mark far out, and the centre too.", "Densities of states are of both spins, and are converged to about 5%, except beside narrow peaks and in dips. Those at the Fermi level are averaged over about 0.1 eV, so beside a steep edge they take in its tail.", "The rest of the states lies in shells that aren't named, such as most elements' outer s, or in no orbital, as between the atoms. Most metals' empty p shells aren't projected on, so their neighbours' counts and shares take in part of that weight.", "These states are calculated without spin–orbit coupling, which would split Hf 5d."], "structure": {"cell": {"a": 5.255, "b": 3.633, "c": 7.542, "beta": 110.27}, "sites": [["Hf", "1a", 0, 0, 0], ["Hf", "1a", 0.497, 0, 0.4892], ["Hf", "1b", 0.0513, 0.5, 0.635], ["Hf", "1b", 0.5592, 0.5, 0.1475], ["Cu", "1a", 0.9205, 0, 0.3537], ["Cu", "1b", 0.6491, 0.5, 0.7771], ["As", "1a", 0.4126, 0, 0.8584], ["P", "1b", 0.1407, 0.5, 0.2774]], "relaxed_in": "r²SCAN", "starting_structure": "a calculated one from the Open Quantum Materials Database"}, "values": {"filled_shells": {"Hf 5d": {"electrons_per_atom": 3.2, "centre_eV": -2.3, "lower_mark_eV": -6.7, "upper_mark_eV": -0.4}, "Cu 3d": {"electrons_per_atom": 9.6, "centre_eV": -3.9, "lower_mark_eV": -5.0, "upper_mark_eV": -2.7}, "As 4s": {"electrons_per_atom": 1.5, "centre_eV": -12.43, "lower_mark_eV": -13.1, "upper_mark_eV": -7.7}, "As 4p": {"electrons_per_atom": 3.8, "centre_eV": -4.51, "lower_mark_eV": -6.7, "upper_mark_eV": -1.8}, "P 3p": {"electrons_per_atom": 3.8, "centre_eV": -4.65, "lower_mark_eV": -6.8, "upper_mark_eV": -2.0}}, "states_at_the_fermi_level_per_eV_per_atom": 0.51, "mean_states_per_eV_per_atom_in_ranges_from_the_fermi_level": {"−1.5 to 0 eV": 0.66, "−0.3 to 0 eV": 0.56, "0 to 0.3 eV": 0.48, "0 to 1.5 eV": 0.37}, "shares_at_the_fermi_level_percent": {"Hf 5d": 80, "Cu 3d": 8, "As 4p": 2, "P 3p": 2, "the rest": 9}, "states_at_the_fermi_level_per_eV_per_atom_of_its_element": {"Hf 5d": 0.82, "Cu 3d": 0.15, "As 4s": 0.01, "As 4p": 0.075, "P 3p": 0.071}}, "ground_state": {"method": "r²SCAN", "program": "our DFT code", "energy_above_hull_meV_per_atom": 4, "magnetic_order": "none"}, "notes_on_the_results": {"notes": ["Within 1.5 eV of the Fermi level the density of states, per eV and atom and averaged over about 0.1 eV, is highest (0.90) at −0.90 eV. It stays above half of that from −1.38 to +0.28 eV. Within 1.5 eV of the Fermi level it is lowest (0.24) at +1.25 eV."]}, "run_times": {"this_property": ["Our DFT code, r²SCAN single point with density of states (8 atoms, 350 k-points, 2,340-point k-mesh for the density of states): 80 s on 16 vCPUs (AMD EPYC)."]}}